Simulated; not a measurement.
{"formula": "KCoNpS3", "space_group": "P2_1/m", "property": "magnetic ground state among collinear orders", "method": {"name": "r²SCAN", "program": "dft", "known_error": "On compounds of Ce, Yb and the actinides in our tests, it told rightly whether a magnet has a net moment or is an antiferromagnet in 29 of 41, and gave moments to 30 of 43 that have no magnetic order."}, "notes": ["The moments are spins alone, and a site's is that within a sphere whose radius is about 0.4 of its atom's shortest bond.", "A label such as S1 counts that element's sites, in the structure's order.", "The values with spin–orbit coupling rest on a further run, with no atom moved and the spins started along c. All the others leave it out. A small change in an actinide's spin doesn't show that the coupling matters little.", "A partly filled 5f shell has several states in r²SCAN, and a calculation can end in one that is up to 0.1 eV per atom above the lowest, with another gap and another ranking of the magnetic orders.", "The moments on neptunium are the spins alone, without the orbital moment, which opposes the spin and is usually as large or larger. The real moments on neptunium, and their order, may be quite different, or they may vanish.", "The fillings of the 5f orbitals in these states weren't compared, so some of the difference between them may not be a coupling of the spins.", "Plain r²SCAN's moments in the antiferromagnetic metals that we tested were about right where the measured ones are large, but 1 to 2 μB too high where those are about 2 μB or less. Plain r²SCAN also gives moments, small or large, to many metals that have no magnetic order.", "r²SCAN puts the filled 5f levels of neptunium too high and the empty ones too low, which can close a gap.", "The ground state's two gaps alone don't show whether spin–orbit coupling has inverted the bands."], "caution": "Some of these results are doubtful; see the notes after them.", "values": {"magnetic_order": "antiferromagnetic", "kind_of_order_is_decided_in_this_method": false, "net_moment_μB_per_formula_unit": 0.0, "site_moments_μB": {"Co": [2.08, -2.08], "Np": [3.18, -3.18], "S1": [0.06, -0.06], "S2": [0.07, -0.07], "S3": [0.14, -0.14]}, "with_spin_orbit": {"sizes_of_spin_moments_μB": {"Co": 2.06, "Np": 3.0}}, "without_it_on_the_same_k_points": {"sizes_of_spin_moments_μB": {"Co": 2.08, "Np": 3.18}}, "list_of_orders": [{"order": "the ground state's order (spins opposed in none of the Co–Co pairs at 2.68 Å, all of the Co–Np pairs at 3.28 Å and none at 7.16 Å)", "energy_meV_per_magnetic_atom": -19.5}, {"order": "Co opposed to Np (spins opposed in none of the Co–Co pairs at 2.68 Å, all of the Co–Np pairs at 3.28 Å and all at 7.16 Å)", "energy_meV_per_magnetic_atom": -18.9}, {"order": "spins opposed in all of the Co–Co pairs at 2.68 Å, all of the Co–Np pairs at 3.28 Å and none at 7.16 Å", "energy_meV_per_magnetic_atom": -14.2}, {"order": "parallel spins", "energy_meV_per_magnetic_atom": 0}]}, "structure": {"cell": {"a": 8.773, "b": 3.988, "c": 9.067, "beta": 107.54}, "sites": [["K", "2e", 0.1956, 0.25, 0.2284], ["Co", "2e", 0.0854, 0.25, 0.5789], ["Np", "2e", 0.6788, 0.25, 0.1633], ["S", "2e", 0.1159, 0.25, 0.8472], ["S", "2e", 0.5431, 0.25, 0.8461], ["S", "2e", 0.8043, 0.25, 0.4761]], "relaxed_in": "r²SCAN", "starting_structure": "a calculated one from the Alexandria database"}, "ground_state": {"method": "r²SCAN", "program": "dft", "energy_above_hull_meV_per_atom": 32}, "notes_on_the_results": {"notes": ["By their coarse meshes of k-points, the list's energies can be several meV off.", "The magnetic order is undecided, since the lowest states are too close to rank with confidence. One of them has a net moment of 1.0 μB per formula unit, and the values are for another. Spins are parallel out to 2.64 Å, and opposed in all of the Co–Np pairs at 3.29 Å and in none of the Co–Co pairs at 3.99 Å.", "This is the lowest state found from 26 collinear starts. The list's distances and energies, per Co or Np atom, are from rougher runs with fewer k-points, on the structure relaxed from parallel spins. With the two compared states relaxed and with the full k-points, this state lies 21 meV per Co or Np atom below parallel spins. The list leaves out further states, from −14.1 up.", "The ground state's bands, in r²SCAN, touch or overlap only slightly, and that functional can close a real gap."]}}